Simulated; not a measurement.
{"formula": "MgAu12Zn6", "space_group": "R-3", "property": "electric field gradients and quadrupole couplings", "method": {"name": "r²SCAN", "program": "dft", "known_error": "These runs use's own PAW data, which differ from the ground state's."}, "notes": ["The gradients are for atoms at rest. Vzz is the tensor's principal value of largest size. A coupling is the size of eQVzz/h, for the isotope's tabulated quadrupole moment Q (Stone, IAEA, INDC(NDS)-0833, 2021). A site's number counts its element's sites in the structure's order.", "Spin–orbit coupling is left out, which can move the gradients at and beside Au. In our tests it moved some heavy elements' by next to nothing, and Bi's in Bi₂Se₃ by over half."], "caution": "Some of these results are doubtful; see the notes after them.", "structure": {"cell": {"a": 12.41, "c": 7.017}, "sites": [["Mg", "3a", 0, 0, 0], ["Au", "18f", 0.0027, 0.1379, 0.3381], ["Au", "18f", 0.0633, 0.5068, 0.6729], ["Zn", "18f", 0.0275, 0.7493, 0.3239]], "relaxed_in": "r²SCAN", "starting_structure": "a calculated one from the Alexandria database"}, "values": {"sites": {"Mg": {"Vzz_1e21_V_per_m2": 0.11, "asymmetry": 0.0, "isotope": "25Mg", "quadrupole_coupling_size_MHz": 0.513, "highest_NQR_line_MHz": 0.154}, "Au1": {"Vzz_1e21_V_per_m2": 10.2, "asymmetry": 0.97, "Vzz_axis": "at 60° to its shortest bond (to Zn)", "isotope": "197Au", "quadrupole_coupling_size_MHz": 135, "highest_NQR_line_MHz": 77.3}, "Au2": {"Vzz_1e21_V_per_m2": -9.01, "asymmetry": 0.92, "Vzz_axis": "at 53° to its shortest bond (to Zn)", "isotope": "197Au", "quadrupole_coupling_size_MHz": 119, "highest_NQR_line_MHz": 67.5}, "Zn": {"Vzz_1e21_V_per_m2": -1.73, "asymmetry": 0.67, "isotope": "67Zn", "quadrupole_coupling_size_MHz": 5.1, "highest_NQR_line_MHz": 1.42}}}, "ground_state": {"method": "r²SCAN", "program": "dft", "energy_above_hull_meV_per_atom": 23, "magnetic_order": "none"}, "notes_on_the_results": {"notes": ["At Au2, a coarser mesh of k-points changes the gradient by 6%.", "By Löwdin's projections in the DFT code, Au1's d orbitals hold 9.78 electrons, and dxy + dx²−y² − (dxz + dyz)/2 − dz² is −0.01, with z along the axis of Vzz; Au2's d orbitals hold 9.78 electrons, and dxy + dx²−y² − (dxz + dyz)/2 − dz² is +0.01, with z along the axis of Vzz. These counts move charge from anions to cations, so they compare only between sites with like neighbours, and to about 0.03 electron. A positive imbalance makes Vzz more positive, but uneven p orbitals, which aren't counted, often outweigh it.", "The gradient at Au1 and Au2 is less sure than the known error says. Those of linear gold(I) were 11 to 38% too small, and those of square-planar gold(III) up to 1.9 mm/s off, most of all where the measured one is near zero.", "At Mg and Zn, a coarser mesh of k-points may change the gradient by up to a quarter, or by 0.04 × 10²¹ V/m² where it is small.", "Where the asymmetry is near 1, Vzz's sign and axis say little."]}, "run_times": {"this_property": ["r²SCAN single point with electric field gradients (19 atoms, 625 k-points): 39 s on 16 vCPUs (Intel Xeon).", "r²SCAN single point with electric field gradients on a coarser k-mesh as a check (19 atoms, 7×7×7 k-mesh): 2.6 min on 4 vCPUs (Intel Xeon).", "r²SCAN single point (19 atoms, 7×7×7 k-mesh): 16 s on 16 vCPUs (AMD EPYC).", "Together these used 25 vCPU-minutes."]}}